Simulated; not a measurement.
{"material": "amorphous Sm₀.₈Nb₀.₂O₁.₇ on GaN", "family": "amorphous insulators on GaN and silicon carbide", "design": {"channel": "GaN", "host": "Sm", "guest": "Nb", "share": 0.2, "nitrogen": 0}, "what": "one periodic stack of amorphous Sm₀.₈Nb₀.₂O₁.₇ and GaN(0001), with two interfaces", "formula": "Ga120Nb7Sm29H18N120O70", "method": "Quenched from the melt with the learned potential PET-MAD, and partly relaxed in r²SCAN (our DFT code) with the channel's inner planes held. The barriers use this stack's line-up, HSE06 edges for the channel, and dielectric-dependent PBE0 edges for the vibrating glass. The channel is two mirrored halves, whose backs are capped with hydrogen and face each other across a gap.", "check_against_measurements": {"summary": "Barriers for holes were compared with 18 photoemission values from three groups, mostly of simple oxides on GaN. A change of insulator within one group's values was 0.63 eV off, against 1.03 eV for predicting no change, but among the metal oxides alone it was hardly better than predicting no change. Barriers for electrons failed the same check (1.6 eV off, no better than no change), and oxynitrides, the interface's own dipole and the other properties are unchecked.", "properties": {"barrier for holes": {"bar": "missed, with an error in a change of 0.63 eV, where 0.5 was allowed and predicting no change gives 1.03", "least_change_taken_as_resolved": "0.65 eV"}}, "failed": {"barrier for electrons": "an error in a change of 1.63 eV, against a bar of 0.50 and 1.60 for predicting no change"}}, "known_limit": "Against 12 measured cases on GaN and SiC, ten of this method's conduction edges were within about 0.8 eV, as often high as low. MgO's was about 3 eV too low, and that of an oxide of Al and Ti 1.5 eV too high. So a change in the barrier for electrons between insulators was no better than predicting none. Where our DFT code holds a lanthanide's 4f shell in the core, it uses pslibrary's PAW files with an added f projector. That projector was set by agreement with VASP, so a repeat in VASP isn't wholly independent.", "caveats": ["The learned potential treated Sm as Y. DFT has Sm with its 4f shell in the core, so the edges leave out any 4f levels.", "By our own rule, a cell is partly crystallised if its cations' strongest Bragg peak is over half a perfect crystal's. Glassy ones have 0.15 to 0.4 of it, and some lie between.", "The hybrid's gaps of these glasses can miss those of real films by about 2 eV either way. Silica's is 9.9 eV against a measured 8.9 (Afanas'ev and Stesmans, 2000), and MgO's barriers on GaN are 2.3 eV for holes and 0.1 for electrons, against a measured 1.2 and 2.8 (Supardan and colleagues, 2019)."], "quench_ps": 13.8, "partly_crystallised": false, "strongest_bragg_peak_of_the_cations": 0.498, "barriers_ev": {"electrons": 1.004, "holes": 1.148}, "r2scan_gap_at_one_k_point_ev": 2.299, "largest_force_left_ev_angstrom": 0.472, "structure_from_learned_potential": {"lattice_angstrom": [[9.567, 5.524, 0.0], [-9.567, 5.524, 0.0], [0.0, 0.0, 45.525]], "sites_fractional": [["Ga", 0.0055, 0.4986, 0.6179], ["Ga", 0.17, 0.8285, 0.6174], ["Ga", 0.0064, 0.0014, 0.6165], ["Ga", 0.1772, 0.3423, 0.6146], ["Ga", 0.3414, 0.6711, 0.6166], ["Ga", 0.3385, 0.1681, 0.6168], ["Ga", 0.5075, 0.4993, 0.6149], ["Ga", 0.6709, 0.835, 0.6151], ["Ga", 0.5085, 0.0038, 0.6179], ["Ga", 0.6754, 0.3337, 0.6167], ["Ga", 0.8385, 0.6654, 0.6181], ["Ga", 0.8461, 0.1654, 0.6166], ["N", 0.1721, 0.6642, 0.6029], ["N", 0.3376, 0.9989, 0.6034], ["N", 0.1723, 0.1699, 0.6028], ["N", 0.3444, 0.5074, 0.6012], ["N", 0.5043, 0.8368, 0.6023], ["N", 0.5065, 0.3318, 0.6023], ["N", 0.6733, 0.6674, 0.6026], ["N", 0.8403, 0.9986, 0.6016], ["N", 0.6767, 0.1668, 0.6028], ["N", 0.8397, 0.5014, 0.6028], ["N", 0.0049, 0.8334, 0.6029], ["N", 0.0072, 0.336, 0.6018], ["Ga", 0.1671, 0.666, 0.5598], ["Ga", 0.3339, 0.9994, 0.5601], ["Ga", 0.1672, 0.1668, 0.5595], ["Ga", 0.3349, 0.5015, 0.5588], ["Ga", 0.5002, 0.834, 0.5594], ["Ga", 0.5009, 0.3327, 0.5593], ["Ga", 0.6681, 0.6669, 0.5595], ["Ga", 0.8345, 0.0003, 0.5591], ["Ga", 0.6679, 0.1664, 0.5599], ["Ga", 0.8343, 0.5004, 0.5599], ["Ga", 0.0004, 0.8331, 0.5599], ["Ga", 0.0004, 0.3339, 0.5593], ["N", 0.0, 0.5, 0.5452], ["N", 0.1667, 0.8333, 0.5452], ["N", 0.0, 0.0, 0.5452], ["N", 0.1667, 0.3333, 0.5452], ["N", 0.3333, 0.6667, 0.5452], ["N", 0.3333, 0.1667, 0.5452], ["N", 0.5, 0.5, 0.5452], ["N", 0.6667, 0.8333, 0.5452], ["N", 0.5, 0.0, 0.5452], ["N", 0.6667, 0.3333, 0.5452], ["N", 0.8333, 0.6667, 0.5452], ["N", 0.8333, 0.1667, 0.5452], ["Ga", 0.0, 0.5, 0.5022], ["Ga", 0.1667, 0.8333, 0.5022], ["Ga", 0.0, 0.0, 0.5022], ["Ga", 0.1667, 0.3333, 0.5022], ["Ga", 0.3333, 0.6667, 0.5022], ["Ga", 0.3333, 0.1667, 0.5022], ["Ga", 0.5, 0.5, 0.5022], ["Ga", 0.6667, 0.8333, 0.5022], ["Ga", 0.5, 0.0, 0.5022], ["Ga", 0.6667, 0.3333, 0.5022], ["Ga", 0.8333, 0.6667, 0.5022], ["Ga", 0.8333, 0.1667, 0.5022], ["N", 0.1667, 0.6667, 0.4881], ["N", 0.3333, 1.0, 0.4881], ["N", 0.1667, 0.1667, 0.4881], ["N", 0.3333, 0.5, 0.4881], ["N", 0.5, 0.8333, 0.4881], ["N", 0.5, 0.3333, 0.4881], ["N", 0.6667, 0.6667, 0.4881], ["N", 0.8333, 1.0, 0.4881], ["N", 0.6667, 0.1667, 0.4881], ["N", 0.8333, 0.5, 0.4881], ["N", 0.0, 0.8333, 0.4881], ["N", 1.0, 0.3333, 0.4881], ["Ga", 0.1667, 0.6667, 0.4452], ["Ga", 0.3333, 1.0, 0.4452], ["Ga", 0.1667, 0.1667, 0.4452], ["Ga", 0.3333, 0.5, 0.4452], ["Ga", 0.5, 0.8333, 0.4452], ["Ga", 0.5, 0.3333, 0.4452], ["Ga", 0.6667, 0.6667, 0.4452], ["Ga", 0.8333, 1.0, 0.4452], ["Ga", 0.6667, 0.1667, 0.4452], ["Ga", 0.8333, 0.5, 0.4452], ["Ga", 0.0, 0.8333, 0.4452], ["Ga", 1.0, 0.3333, 0.4452], ["N", 0.0, 0.5, 0.4311], ["N", 0.1667, 0.8333, 0.4311], ["N", 0.0, 0.0, 0.4311], ["N", 0.1667, 0.3333, 0.4311], ["N", 0.3333, 0.6667, 0.4311], ["N", 0.3333, 0.1667, 0.4311], ["N", 0.5, 0.5, 0.4311], ["N", 0.6667, 0.8333, 0.4311], ["N", 0.5, 0.0, 0.4311], ["N", 0.6667, 0.3333, 0.4311], ["N", 0.8333, 0.6667, 0.4311], ["N", 0.8333, 0.1667, 0.4311], ["Ga", 0.0, 0.5, 0.3881], ["Ga", 0.1667, 0.8333, 0.3881], ["Ga", 0.0, 0.0, 0.3881], ["Ga", 0.1667, 0.3333, 0.3881], ["Ga", 0.3333, 0.6667, 0.3881], ["Ga", 0.3333, 0.1667, 0.3881], ["Ga", 0.5, 0.5, 0.3881], ["Ga", 0.6667, 0.8333, 0.3881], ["Ga", 0.5, 0.0, 0.3881], ["Ga", 0.6667, 0.3333, 0.3881], ["Ga", 0.8333, 0.6667, 0.3881], ["Ga", 0.8333, 0.1667, 0.3881], ["N", 0.1667, 0.6667, 0.3741], ["N", 0.3333, 1.0, 0.3741], ["N", 0.1667, 0.1667, 0.3741], ["N", 0.3333, 0.5, 0.3741], ["N", 0.5, 0.8333, 0.3741], ["N", 0.5, 0.3333, 0.3741], ["N", 0.6667, 0.6667, 0.3741], ["N", 0.8333, 1.0, 0.3741], ["N", 0.6667, 0.1667, 0.3741], ["N", 0.8333, 0.5, 0.3741], ["N", 0.0, 0.8333, 0.3741], ["N", 1.0, 0.3333, 0.3741], ["H", 0.3333, 1.0, 0.3516], ["H", 0.1667, 0.1667, 0.3516], ["H", 0.3333, 0.5, 0.3516], ["H", 0.5, 0.8333, 0.3516], ["H", 0.6667, 0.6667, 0.3516], ["H", 0.6667, 0.1667, 0.3516], ["H", 0.8333, 0.5, 0.3516], ["H", 0.0, 0.8333, 0.3516], ["H", 1.0, 0.3333, 0.3516], ["Ga", 0.9973, 0.5012, 0.0007], ["Ga", 0.167, 0.8377, 0.9993], ["Ga", 0.994, 0.0032, 0.0001], ["Ga", 0.1623, 0.339, 0.9991], ["Ga", 0.3297, 0.6666, 0.0036], ["Ga", 0.3283, 0.1703, 0.9999], ["Ga", 0.4921, 0.4996, 0.0013], ["Ga", 0.658, 0.8309, 0.0002], ["Ga", 0.4975, 0.0022, 0.9975], ["Ga", 0.6633, 0.3322, 0.0001], ["Ga", 0.8246, 0.6608, 0.9983], ["Ga", 0.8303, 0.1679, 0.0023], ["N", 0.1632, 0.6697, 0.0144], ["N", 0.3311, 0.0036, 0.0136], ["N", 0.1606, 0.1689, 0.014], ["N", 0.3292, 0.4997, 0.0156], ["N", 0.497, 0.8362, 0.0143], ["N", 0.4977, 0.3356, 0.0137], ["N", 0.6617, 0.6669, 0.0135], ["N", 0.8247, 0.9958, 0.0141], ["N", 0.6616, 0.1664, 0.0144], ["N", 0.8296, 0.5001, 0.0142], ["N", 0.9945, 0.8326, 0.0121], ["N", 0.9966, 0.3356, 0.0151], ["Ga", 0.1656, 0.6672, 0.0573], ["Ga", 0.3335, 0.0005, 0.0564], ["Ga", 0.1661, 0.1672, 0.0567], ["Ga", 0.3325, 0.4991, 0.0578], ["Ga", 0.5005, 0.8349, 0.0572], ["Ga", 0.4998, 0.3333, 0.0569], ["Ga", 0.6666, 0.6669, 0.0568], ["Ga", 0.8324, 0.9992, 0.0572], ["Ga", 0.6654, 0.1664, 0.0569], ["Ga", 0.8329, 0.5, 0.0569], ["Ga", 0.9994, 0.833, 0.056], ["Ga", 0.0004, 0.334, 0.0573], ["N", 0.0, 0.5, 0.0711], ["N", 0.1667, 0.8333, 0.0711], ["N", 0.0, 0.0, 0.0711], ["N", 0.1667, 0.3333, 0.0711], ["N", 0.3333, 0.6667, 0.0711], ["N", 0.3333, 0.1667, 0.0711], ["N", 0.5, 0.5, 0.0711], ["N", 0.6667, 0.8333, 0.0711], ["N", 0.5, 0.0, 0.0711], ["N", 0.6667, 0.3333, 0.0711], ["N", 0.8333, 0.6667, 0.0711], ["N", 0.8333, 0.1667, 0.0711], ["Ga", 0.0, 0.5, 0.1141], ["Ga", 0.1667, 0.8333, 0.1141], ["Ga", 0.0, 0.0, 0.1141], ["Ga", 0.1667, 0.3333, 0.1141], ["Ga", 0.3333, 0.6667, 0.1141], ["Ga", 0.3333, 0.1667, 0.1141], ["Ga", 0.5, 0.5, 0.1141], ["Ga", 0.6667, 0.8333, 0.1141], ["Ga", 0.5, 0.0, 0.1141], ["Ga", 0.6667, 0.3333, 0.1141], ["Ga", 0.8333, 0.6667, 0.1141], ["Ga", 0.8333, 0.1667, 0.1141], ["N", 0.1667, 0.6667, 0.1282], ["N", 0.3333, 1.0, 0.1282], ["N", 0.1667, 0.1667, 0.1282], ["N", 0.3333, 0.5, 0.1282], ["N", 0.5, 0.8333, 0.1282], ["N", 0.5, 0.3333, 0.1282], ["N", 0.6667, 0.6667, 0.1282], ["N", 0.8333, 1.0, 0.1282], ["N", 0.6667, 0.1667, 0.1282], ["N", 0.8333, 0.5, 0.1282], ["N", 0.0, 0.8333, 0.1282], ["N", 1.0, 0.3333, 0.1282], ["Ga", 0.1667, 0.6667, 0.1711], ["Ga", 0.3333, 1.0, 0.1711], ["Ga", 0.1667, 0.1667, 0.1711], ["Ga", 0.3333, 0.5, 0.1711], ["Ga", 0.5, 0.8333, 0.1711], ["Ga", 0.5, 0.3333, 0.1711], ["Ga", 0.6667, 0.6667, 0.1711], ["Ga", 0.8333, 1.0, 0.1711], ["Ga", 0.6667, 0.1667, 0.1711], ["Ga", 0.8333, 0.5, 0.1711], ["Ga", 0.0, 0.8333, 0.1711], ["Ga", 1.0, 0.3333, 0.1711], ["N", 0.0, 0.5, 0.1852], ["N", 0.1667, 0.8333, 0.1852], ["N", 0.0, 0.0, 0.1852], ["N", 0.1667, 0.3333, 0.1852], ["N", 0.3333, 0.6667, 0.1852], ["N", 0.3333, 0.1667, 0.1852], ["N", 0.5, 0.5, 0.1852], ["N", 0.6667, 0.8333, 0.1852], ["N", 0.5, 0.0, 0.1852], ["N", 0.6667, 0.3333, 0.1852], ["N", 0.8333, 0.6667, 0.1852], ["N", 0.8333, 0.1667, 0.1852], ["Ga", 0.0, 0.5, 0.2282], ["Ga", 0.1667, 0.8333, 0.2282], ["Ga", 0.0, 0.0, 0.2282], ["Ga", 0.1667, 0.3333, 0.2282], ["Ga", 0.3333, 0.6667, 0.2282], ["Ga", 0.3333, 0.1667, 0.2282], ["Ga", 0.5, 0.5, 0.2282], ["Ga", 0.6667, 0.8333, 0.2282], ["Ga", 0.5, 0.0, 0.2282], ["Ga", 0.6667, 0.3333, 0.2282], ["Ga", 0.8333, 0.6667, 0.2282], ["Ga", 0.8333, 0.1667, 0.2282], ["N", 0.1667, 0.6667, 0.2423], ["N", 0.3333, 1.0, 0.2423], ["N", 0.1667, 0.1667, 0.2423], ["N", 0.3333, 0.5, 0.2423], ["N", 0.5, 0.8333, 0.2423], ["N", 0.5, 0.3333, 0.2423], ["N", 0.6667, 0.6667, 0.2423], ["N", 0.8333, 1.0, 0.2423], ["N", 0.6667, 0.1667, 0.2423], ["N", 0.8333, 0.5, 0.2423], ["N", 0.0, 0.8333, 0.2423], ["N", 1.0, 0.3333, 0.2423], ["H", 0.3333, 1.0, 0.2647], ["H", 0.1667, 0.1667, 0.2647], ["H", 0.3333, 0.5, 0.2647], ["H", 0.5, 0.8333, 0.2647], ["H", 0.6667, 0.6667, 0.2647], ["H", 0.6667, 0.1667, 0.2647], ["H", 0.8333, 0.5, 0.2647], ["H", 0.0, 0.8333, 0.2647], ["H", 1.0, 0.3333, 0.2647], ["O", 0.5499, 0.2446, 0.8343], ["Sm", 0.6246, 0.4688, 0.931], ["O", 0.0464, 0.2763, 0.8446], ["Nb", 0.4698, 0.6574, 0.937], ["O", 0.9834, 0.0876, 0.7727], ["O", 0.8, 0.6457, 0.9579], ["O", 0.5321, 0.6606, 0.7029], ["Nb", 0.6931, 0.337, 0.7424], ["O", 0.8557, 0.7748, 0.767], ["O", 0.0322, 0.7094, 0.9048], ["Sm", 0.1834, 0.9787, 0.6821], ["O", 0.3527, 0.9612, 0.7095], ["O", 0.1774, 0.1258, 0.7161], ["O", 0.1652, 0.3571, 0.9597], ["O", 0.1713, 0.8387, 0.9581], ["O", 0.9954, 0.487, 0.6584], ["O", 0.2096, 0.0572, 0.8323], ["Sm", 0.4253, 0.543, 0.8035], ["O", 0.4971, 0.4867, 0.656], ["Sm", 0.8161, 0.1018, 0.7507], ["Nb", 0.5883, 0.8893, 0.8174], ["Nb", 0.9256, 0.2575, 0.8732], ["O", 0.6811, 0.3194, 0.657], ["O", 0.5403, 0.3294, 0.7221], ["O", 0.2475, 0.8921, 0.771], ["Sm", 0.7978, 0.6345, 0.8033], ["O", 0.65, 0.8787, 0.8552], ["Sm", 0.5661, 0.1204, 0.8714], ["Sm", 0.6467, 0.7281, 0.7475], ["O", 0.8611, 0.4915, 0.8328], ["Sm", 0.148, 0.9195, 0.8685], ["Sm", 0.8356, 0.3265, 0.9367], ["O", 0.3706, 0.6804, 0.6593], ["O", 0.8564, 0.455, 0.7173], ["O", 0.1295, 0.7047, 0.8547], ["Sm", 0.1483, 0.191, 0.9351], ["Nb", 0.3081, 0.8301, 0.7393], ["O", 0.9714, 0.2563, 0.716], ["O", 0.62, 0.5767, 0.8337], ["O", 0.7701, 0.194, 0.8484], ["O", 0.2681, 0.1576, 0.7755], ["O", 0.6762, 0.8497, 0.6552], ["Sm", 0.1466, 0.2087, 0.8086], ["O", 0.9152, 0.751, 0.8509], ["O", 0.4641, 0.9613, 0.8324], ["O", 0.6711, 0.3387, 0.9592], ["Sm", 0.8313, 0.8363, 0.681], ["O", 0.1619, 0.6535, 0.7279], ["O", 0.6232, 0.7714, 0.7934], ["O", 0.1529, 0.801, 0.6575], ["Sm", 0.1664, 0.662, 0.9344], ["O", 0.3215, 0.1856, 0.9598], ["Sm", 0.7493, 0.2844, 0.8062], ["O", 0.492, 0.0017, 0.958], ["O", 0.7521, 0.9221, 0.7175], ["O", 0.5219, 0.0134, 0.6586], ["Sm", 0.554, 0.8772, 0.688], ["Sm", 0.383, 0.0836, 0.8018], ["O", 0.5407, 0.5913, 0.9042], ["O", 0.9812, 0.1794, 0.9041], ["Sm", 0.7182, 0.7294, 0.872], ["O", 0.8323, 0.8625, 0.9071], ["Sm", 0.0875, 0.2138, 0.6834], ["O", 0.7319, 0.1486, 0.9041], ["O", 0.7546, 0.5377, 0.8886], ["O", 0.578, 0.1942, 0.772], ["O", 0.3575, 0.9455, 0.8877], ["Sm", 0.0623, 0.9631, 0.7529], ["Sm", 0.3401, 0.762, 0.8631], ["O", 0.8846, 0.3151, 0.7679], ["O", 0.7, 0.0501, 0.7951], ["O", 0.833, 0.1676, 0.9623], ["O", 0.0021, 0.8312, 0.7099], ["Sm", 0.5114, 0.1837, 0.6835], ["O", 0.3996, 0.7089, 0.8225], ["O", 0.4832, 0.5156, 0.9595], ["O", 0.9997, 0.5072, 0.96], ["O", 0.8944, 0.1704, 0.6558], ["O", 0.336, 0.1611, 0.6575], ["O", 0.6229, 0.8129, 0.9555], ["O", 0.5064, 0.2596, 0.9002], ["Sm", 0.9907, 0.6403, 0.6873], ["O", 0.6751, 0.1744, 0.7166], ["O", 0.4688, 0.8202, 0.7428], ["O", 0.5183, 0.5184, 0.7637], ["Nb", 0.385, 0.5327, 0.6775], ["O", 0.2664, 0.4222, 0.7104], ["Sm", 0.8422, 0.2979, 0.6818], ["Sm", 0.5025, 0.3808, 0.8585], ["Sm", 0.9726, 0.8276, 0.9352], ["O", 0.2141, 0.3819, 0.6543], ["O", 0.0173, 0.0028, 0.6584], ["Sm", 0.7851, 0.0079, 0.9296], ["O", 0.2243, 0.4002, 0.776], ["O", 0.1588, 0.0178, 0.9103], ["O", 0.7526, 0.4606, 0.7754], ["O", 0.3325, 0.658, 0.9629], ["O", 0.9784, 0.011, 0.9591], ["O", 0.9572, 0.4324, 0.8899], ["O", 0.3511, 0.6771, 0.9073], ["Nb", 0.9325, 0.5933, 0.8675], ["Sm", 0.3689, 0.0562, 0.9316], ["O", 0.8413, 0.6682, 0.659], ["Sm", 0.3478, 0.3254, 0.7432], ["Sm", 0.0871, 0.4312, 0.745], ["O", 0.3384, 0.3648, 0.8326]]}, "structure_after_r2scan": {"lattice_angstrom": [[9.567, 5.524, 0.0], [-9.567, 5.524, 0.0], [0.0, 0.0, 45.525]], "sites_fractional": [["Ga", 0.0042, 0.4958, 0.6166], ["Ga", 0.167, 0.8239, 0.6157], ["Ga", 0.0046, 0.998, 0.616], ["Ga", 0.1751, 0.3417, 0.614], ["Ga", 0.3396, 0.6688, 0.6165], ["Ga", 0.3335, 0.1668, 0.6159], ["Ga", 0.506, 0.4967, 0.615], ["Ga", 0.6677, 0.8343, 0.6145], ["Ga", 0.5063, 0.0054, 0.6175], ["Ga", 0.6763, 0.3345, 0.6154], ["Ga", 0.8366, 0.6631, 0.6169], ["Ga", 0.8479, 0.1623, 0.6147], ["N", 0.1713, 0.6608, 0.6019], ["N", 0.3345, 0.9983, 0.6031], ["N", 0.1685, 0.1687, 0.6022], ["N", 0.3446, 0.5064, 0.6011], ["N", 0.5011, 0.8369, 0.6022], ["N", 0.5047, 0.3297, 0.6021], ["N", 0.6703, 0.6658, 0.6025], ["N", 0.8384, 0.9938, 0.6006], ["N", 0.6773, 0.1663, 0.6026], ["N", 0.8399, 0.5011, 0.6017], ["N", 0.0031, 0.8306, 0.6021], ["N", 0.0067, 0.3346, 0.6006], ["Ga", 0.1671, 0.6654, 0.5593], ["Ga", 0.3336, 0.9995, 0.5599], ["Ga", 0.1666, 0.1667, 0.5593], ["Ga", 0.3349, 0.5016, 0.5588], ["Ga", 0.4996, 0.834, 0.5594], ["Ga", 0.5006, 0.3326, 0.5592], ["Ga", 0.6677, 0.6667, 0.5595], ["Ga", 0.8343, 0.9994, 0.5586], ["Ga", 0.6679, 0.1662, 0.5597], ["Ga", 0.8345, 0.5006, 0.5593], ["Ga", 0.0, 0.8328, 0.5595], ["Ga", 0.0006, 0.3339, 0.5587], ["N", 0.0, 0.5, 0.5452], ["N", 0.1667, 0.8333, 0.5452], ["N", 0.0, 0.0, 0.5452], ["N", 0.1667, 0.3333, 0.5452], ["N", 0.3333, 0.6667, 0.5452], ["N", 0.3333, 0.1667, 0.5452], ["N", 0.5, 0.5, 0.5452], ["N", 0.6667, 0.8333, 0.5452], ["N", 0.5, 0.0, 0.5452], ["N", 0.6667, 0.3333, 0.5452], ["N", 0.8333, 0.6667, 0.5452], ["N", 0.8333, 0.1667, 0.5452], ["Ga", 0.0, 0.5, 0.5022], ["Ga", 0.1667, 0.8333, 0.5022], ["Ga", 0.0, 0.0, 0.5022], ["Ga", 0.1667, 0.3333, 0.5022], ["Ga", 0.3333, 0.6667, 0.5022], ["Ga", 0.3333, 0.1667, 0.5022], ["Ga", 0.5, 0.5, 0.5022], ["Ga", 0.6667, 0.8333, 0.5022], ["Ga", 0.5, 0.0, 0.5022], ["Ga", 0.6667, 0.3333, 0.5022], ["Ga", 0.8333, 0.6667, 0.5022], ["Ga", 0.8333, 0.1667, 0.5022], ["N", 0.1667, 0.6667, 0.4881], ["N", 0.3333, 1.0, 0.4881], ["N", 0.1667, 0.1667, 0.4881], ["N", 0.3333, 0.5, 0.4881], ["N", 0.5, 0.8333, 0.4881], ["N", 0.5, 0.3333, 0.4881], ["N", 0.6667, 0.6667, 0.4881], ["N", 0.8333, 1.0, 0.4881], ["N", 0.6667, 0.1667, 0.4881], ["N", 0.8333, 0.5, 0.4881], ["N", 0.0, 0.8333, 0.4881], ["N", 1.0, 0.3333, 0.4881], ["Ga", 0.1667, 0.6667, 0.4452], ["Ga", 0.3333, 1.0, 0.4452], ["Ga", 0.1667, 0.1667, 0.4452], ["Ga", 0.3333, 0.5, 0.4452], ["Ga", 0.5, 0.8333, 0.4452], ["Ga", 0.5, 0.3333, 0.4452], ["Ga", 0.6667, 0.6667, 0.4452], ["Ga", 0.8333, 1.0, 0.4452], ["Ga", 0.6667, 0.1667, 0.4452], ["Ga", 0.8333, 0.5, 0.4452], ["Ga", 0.0, 0.8333, 0.4452], ["Ga", 1.0, 0.3333, 0.4452], ["N", 0.0, 0.5, 0.4311], ["N", 0.1667, 0.8333, 0.4311], ["N", 0.0, 0.0, 0.4311], ["N", 0.1667, 0.3333, 0.4311], ["N", 0.3333, 0.6667, 0.4311], ["N", 0.3333, 0.1667, 0.4311], ["N", 0.5, 0.5, 0.4311], ["N", 0.6667, 0.8333, 0.4311], ["N", 0.5, 0.0, 0.4311], ["N", 0.6667, 0.3333, 0.4311], ["N", 0.8333, 0.6667, 0.4311], ["N", 0.8333, 0.1667, 0.4311], ["Ga", 0.0, 0.5, 0.3881], ["Ga", 0.1667, 0.8333, 0.3881], ["Ga", 0.0, 0.0, 0.3881], ["Ga", 0.1667, 0.3333, 0.3881], ["Ga", 0.3333, 0.6667, 0.3881], ["Ga", 0.3333, 0.1667, 0.3881], ["Ga", 0.5, 0.5, 0.3881], ["Ga", 0.6667, 0.8333, 0.3881], ["Ga", 0.5, 0.0, 0.3881], ["Ga", 0.6667, 0.3333, 0.3881], ["Ga", 0.8333, 0.6667, 0.3881], ["Ga", 0.8333, 0.1667, 0.3881], ["N", 0.1667, 0.6667, 0.3741], ["N", 0.3333, 1.0, 0.3741], ["N", 0.1667, 0.1667, 0.3741], ["N", 0.3333, 0.5, 0.3741], ["N", 0.5, 0.8333, 0.3741], ["N", 0.5, 0.3333, 0.3741], ["N", 0.6667, 0.6667, 0.3741], ["N", 0.8333, 1.0, 0.3741], ["N", 0.6667, 0.1667, 0.3741], ["N", 0.8333, 0.5, 0.3741], ["N", 0.0, 0.8333, 0.3741], ["N", 1.0, 0.3333, 0.3741], ["H", 0.3333, 1.0, 0.3516], ["H", 0.1667, 0.1667, 0.3516], ["H", 0.3333, 0.5, 0.3516], ["H", 0.5, 0.8333, 0.3516], ["H", 0.6667, 0.6667, 0.3516], ["H", 0.6667, 0.1667, 0.3516], ["H", 0.8333, 0.5, 0.3516], ["H", 0.0, 0.8333, 0.3516], ["H", 1.0, 0.3333, 0.3516], ["Ga", 0.9975, 0.5025, 0.0015], ["Ga", 0.165, 0.8372, 1.0], ["Ga", 0.9917, 0.0018, 0.0001], ["Ga", 0.1629, 0.3412, 0.9985], ["Ga", 0.3286, 0.667, 0.0048], ["Ga", 0.3279, 0.1734, 0.9995], ["Ga", 0.4915, 0.4996, 0.0034], ["Ga", 0.6562, 0.8274, 0.001], ["Ga", 0.5023, 0.0004, 0.9972], ["Ga", 0.6627, 0.3298, 0.0011], ["Ga", 0.8202, 0.6559, 0.9994], ["Ga", 0.833, 0.1704, 0.001], ["N", 0.1626, 0.6708, 0.0152], ["N", 0.3343, 0.0056, 0.0124], ["N", 0.1593, 0.1688, 0.0136], ["N", 0.3272, 0.4994, 0.0164], ["N", 0.4968, 0.8353, 0.0151], ["N", 0.4974, 0.335, 0.0144], ["N", 0.6609, 0.6658, 0.0149], ["N", 0.8234, 0.9967, 0.0138], ["N", 0.6638, 0.1646, 0.0145], ["N", 0.8284, 0.4975, 0.015], ["N", 0.9918, 0.8309, 0.0123], ["N", 0.9977, 0.3364, 0.0151], ["Ga", 0.1654, 0.6673, 0.0577], ["Ga", 0.3344, 0.0011, 0.0559], ["Ga", 0.1659, 0.1674, 0.0565], ["Ga", 0.3318, 0.4989, 0.0582], ["Ga", 0.5006, 0.835, 0.0575], ["Ga", 0.4997, 0.3329, 0.0572], ["Ga", 0.6666, 0.6671, 0.0575], ["Ga", 0.832, 0.9996, 0.057], ["Ga", 0.6659, 0.1658, 0.0569], ["Ga", 0.8328, 0.4997, 0.0573], ["Ga", 0.9988, 0.8328, 0.0561], ["Ga", 0.0004, 0.3338, 0.0572], ["N", 0.0, 0.5, 0.0711], ["N", 0.1667, 0.8333, 0.0711], ["N", 0.0, 0.0, 0.0711], ["N", 0.1667, 0.3333, 0.0711], ["N", 0.3333, 0.6667, 0.0711], ["N", 0.3333, 0.1667, 0.0711], ["N", 0.5, 0.5, 0.0711], ["N", 0.6667, 0.8333, 0.0711], ["N", 0.5, 0.0, 0.0711], ["N", 0.6667, 0.3333, 0.0711], ["N", 0.8333, 0.6667, 0.0711], ["N", 0.8333, 0.1667, 0.0711], ["Ga", 0.0, 0.5, 0.1141], ["Ga", 0.1667, 0.8333, 0.1141], ["Ga", 0.0, 0.0, 0.1141], ["Ga", 0.1667, 0.3333, 0.1141], ["Ga", 0.3333, 0.6667, 0.1141], ["Ga", 0.3333, 0.1667, 0.1141], ["Ga", 0.5, 0.5, 0.1141], ["Ga", 0.6667, 0.8333, 0.1141], ["Ga", 0.5, 0.0, 0.1141], ["Ga", 0.6667, 0.3333, 0.1141], ["Ga", 0.8333, 0.6667, 0.1141], ["Ga", 0.8333, 0.1667, 0.1141], ["N", 0.1667, 0.6667, 0.1282], ["N", 0.3333, 1.0, 0.1282], ["N", 0.1667, 0.1667, 0.1282], ["N", 0.3333, 0.5, 0.1282], ["N", 0.5, 0.8333, 0.1282], ["N", 0.5, 0.3333, 0.1282], ["N", 0.6667, 0.6667, 0.1282], ["N", 0.8333, 1.0, 0.1282], ["N", 0.6667, 0.1667, 0.1282], ["N", 0.8333, 0.5, 0.1282], ["N", 0.0, 0.8333, 0.1282], ["N", 1.0, 0.3333, 0.1282], ["Ga", 0.1667, 0.6667, 0.1711], ["Ga", 0.3333, 1.0, 0.1711], ["Ga", 0.1667, 0.1667, 0.1711], ["Ga", 0.3333, 0.5, 0.1711], ["Ga", 0.5, 0.8333, 0.1711], ["Ga", 0.5, 0.3333, 0.1711], ["Ga", 0.6667, 0.6667, 0.1711], ["Ga", 0.8333, 1.0, 0.1711], ["Ga", 0.6667, 0.1667, 0.1711], ["Ga", 0.8333, 0.5, 0.1711], ["Ga", 0.0, 0.8333, 0.1711], ["Ga", 1.0, 0.3333, 0.1711], ["N", 0.0, 0.5, 0.1852], ["N", 0.1667, 0.8333, 0.1852], ["N", 0.0, 0.0, 0.1852], ["N", 0.1667, 0.3333, 0.1852], ["N", 0.3333, 0.6667, 0.1852], ["N", 0.3333, 0.1667, 0.1852], ["N", 0.5, 0.5, 0.1852], ["N", 0.6667, 0.8333, 0.1852], ["N", 0.5, 0.0, 0.1852], ["N", 0.6667, 0.3333, 0.1852], ["N", 0.8333, 0.6667, 0.1852], ["N", 0.8333, 0.1667, 0.1852], ["Ga", 0.0, 0.5, 0.2282], ["Ga", 0.1667, 0.8333, 0.2282], ["Ga", 0.0, 0.0, 0.2282], ["Ga", 0.1667, 0.3333, 0.2282], ["Ga", 0.3333, 0.6667, 0.2282], ["Ga", 0.3333, 0.1667, 0.2282], ["Ga", 0.5, 0.5, 0.2282], ["Ga", 0.6667, 0.8333, 0.2282], ["Ga", 0.5, 0.0, 0.2282], ["Ga", 0.6667, 0.3333, 0.2282], ["Ga", 0.8333, 0.6667, 0.2282], ["Ga", 0.8333, 0.1667, 0.2282], ["N", 0.1667, 0.6667, 0.2423], ["N", 0.3333, 1.0, 0.2423], ["N", 0.1667, 0.1667, 0.2423], ["N", 0.3333, 0.5, 0.2423], ["N", 0.5, 0.8333, 0.2423], ["N", 0.5, 0.3333, 0.2423], ["N", 0.6667, 0.6667, 0.2423], ["N", 0.8333, 1.0, 0.2423], ["N", 0.6667, 0.1667, 0.2423], ["N", 0.8333, 0.5, 0.2423], ["N", 0.0, 0.8333, 0.2423], ["N", 1.0, 0.3333, 0.2423], ["H", 0.3333, 1.0, 0.2647], ["H", 0.1667, 0.1667, 0.2647], ["H", 0.3333, 0.5, 0.2647], ["H", 0.5, 0.8333, 0.2647], ["H", 0.6667, 0.6667, 0.2647], ["H", 0.6667, 0.1667, 0.2647], ["H", 0.8333, 0.5, 0.2647], ["H", 0.0, 0.8333, 0.2647], ["H", 1.0, 0.3333, 0.2647], ["O", 0.5493, 0.2381, 0.8354], ["Sm", 0.5886, 0.4342, 0.933], ["O", 0.9819, 0.2932, 0.8332], ["Nb", 0.4577, 0.6429, 0.9397], ["O", 0.9676, 0.0749, 0.7736], ["O", 0.7801, 0.6233, 0.96], ["O", 0.5285, 0.6528, 0.7034], ["Nb", 0.7048, 0.3388, 0.743], ["O", 0.8433, 0.7669, 0.7665], ["O", 0.0251, 0.7088, 0.9039], ["Sm", 0.1978, 0.9646, 0.6819], ["O", 0.3591, 0.9348, 0.7106], ["O", 0.2025, 0.1225, 0.7172], ["O", 0.1658, 0.363, 0.9592], ["O", 0.169, 0.8435, 0.9592], ["O", 0.9914, 0.471, 0.6564], ["O", 0.2443, 0.1025, 0.8395], ["Sm", 0.4083, 0.5436, 0.8066], ["O", 0.4971, 0.4803, 0.6563], ["Sm", 0.7967, 0.0834, 0.7502], ["Nb", 0.5786, 0.893, 0.8208], ["Nb", 0.8984, 0.2398, 0.8698], ["O", 0.6883, 0.3347, 0.6556], ["O", 0.5685, 0.3627, 0.7223], ["O", 0.2341, 0.8847, 0.7709], ["Sm", 0.7581, 0.6136, 0.8036], ["O", 0.5818, 0.8367, 0.8615], ["Sm", 0.5449, 0.1005, 0.8731], ["Sm", 0.6349, 0.7273, 0.7502], ["O", 0.8301, 0.4741, 0.8351], ["Sm", 0.137, 0.9105, 0.8688], ["Sm", 0.8382, 0.3447, 0.9351], ["O", 0.3685, 0.6759, 0.6588], ["O", 0.8727, 0.4384, 0.7172], ["O", 0.1088, 0.6887, 0.8529], ["Sm", 0.1303, 0.1854, 0.933], ["Nb", 0.3042, 0.8149, 0.7423], ["O", 0.9681, 0.233, 0.7145], ["O", 0.5761, 0.5352, 0.8372], ["O", 0.7312, 0.113, 0.8464], ["O", 0.2541, 0.1523, 0.7792], ["O", 0.6684, 0.8547, 0.6542], ["Sm", 0.123, 0.208, 0.8102], ["O", 0.8914, 0.7364, 0.8511], ["O", 0.4358, 0.9494, 0.8354], ["O", 0.6565, 0.3141, 0.9609], ["Sm", 0.823, 0.8288, 0.6805], ["O", 0.1636, 0.6478, 0.727], ["O", 0.6423, 0.7768, 0.8035], ["O", 0.1508, 0.7839, 0.6551], ["Sm", 0.168, 0.6686, 0.9332], ["O", 0.3238, 0.1975, 0.9594], ["Sm", 0.7559, 0.275, 0.8082], ["O", 0.5135, 0.9932, 0.9571], ["O", 0.7359, 0.914, 0.7159], ["O", 0.5161, 0.0295, 0.6579], ["Sm", 0.5379, 0.8782, 0.6883], ["Sm", 0.3857, 0.0799, 0.8022], ["O", 0.5224, 0.5715, 0.9071], ["O", 0.9908, 0.1734, 0.8923], ["Sm", 0.6877, 0.7073, 0.8732], ["O", 0.8106, 0.8599, 0.9077], ["Sm", 0.1032, 0.2036, 0.6819], ["O", 0.7366, 0.1576, 0.9023], ["O", 0.7543, 0.5259, 0.8945], ["O", 0.5737, 0.2069, 0.7715], ["O", 0.3351, 0.913, 0.8912], ["Sm", 0.0594, 0.9517, 0.7539], ["Sm", 0.3232, 0.7348, 0.8627], ["O", 0.8711, 0.2992, 0.766], ["O", 0.6547, 0.0318, 0.7916], ["O", 0.8493, 0.1823, 0.9608], ["O", 0.0036, 0.828, 0.709], ["Sm", 0.5124, 0.2173, 0.6825], ["O", 0.3913, 0.7308, 0.8143], ["O", 0.4671, 0.5045, 0.9626], ["O", 0.0013, 0.5175, 0.9614], ["O", 0.9078, 0.1603, 0.6525], ["O", 0.3198, 0.1672, 0.6565], ["O", 0.6161, 0.7944, 0.9586], ["O", 0.4771, 0.2359, 0.9012], ["Sm", 0.9823, 0.6249, 0.6862], ["O", 0.6625, 0.168, 0.7161], ["O", 0.4619, 0.8014, 0.7481], ["O", 0.5352, 0.5167, 0.7713], ["Nb", 0.3848, 0.5289, 0.6775], ["O", 0.2691, 0.4138, 0.7099], ["Sm", 0.8343, 0.2722, 0.6798], ["Sm", 0.4319, 0.3274, 0.8587], ["Sm", 0.9461, 0.8102, 0.9357], ["O", 0.2169, 0.3862, 0.6533], ["O", 0.0201, 0.987, 0.657], ["Sm", 0.7475, 0.9964, 0.9321], ["O", 0.2236, 0.3947, 0.7756], ["O", 0.1475, 0.0068, 0.9114], ["O", 0.7772, 0.4658, 0.7743], ["O", 0.3293, 0.6624, 0.9644], ["O", 0.9677, 0.0062, 0.9596], ["O", 0.9471, 0.422, 0.8873], ["O", 0.3435, 0.6578, 0.9088], ["Nb", 0.9151, 0.5818, 0.8682], ["Sm", 0.3575, 0.0424, 0.9347], ["O", 0.8327, 0.6569, 0.6574], ["Sm", 0.3561, 0.3222, 0.746], ["Sm", 0.0777, 0.4191, 0.7431], ["O", 0.2819, 0.3832, 0.8395]]}, "definitions": "The barrier for holes is the channel's valence edge less the insulator's, and that for electrons is the insulator's conduction edge less the channel's. By our own rule, the glass's valence edge passes over one filled level for every 20 anions, which in oxides usually puts it 0.2 to 0.7 eV under the highest, and with nitrogen can put it further. Its conduction edge passes over up to as many empty levels that are spread over fewer than ten atoms.", "run_times": ["r²SCAN and HSE06 on the channel's crystal in our DFT code (4 atoms): 11 s on 16 vCPUs (Intel Xeon).", "melt, quench and vibrations of the glass with PET-MAD, 6 runs (97 atoms): 1,228 to 1,365 s each on 4 vCPUs (AMD EPYC).", "r²SCAN relaxation of the glass in our DFT code, 6 runs (97 atoms): 435 to 869 s each on 16 vCPUs (Intel Xeon).", "levels of the glass in our DFT code, once with HSE06 and twice with dielectric-dependent PBE0, 6 runs (97 atoms): 341 to 503 s each on 16 vCPUs (Intel Xeon).", "melt and quench of the insulator on the channel with PET-MAD, 10 runs (274 atoms): 863 to 1,478 s each on 16 vCPUs (AMD EPYC).", "r²SCAN relaxation of the stack in our DFT code, 10 runs (364 atoms): 474 to 1,004 s each on 16 vCPUs (Intel Xeon)."]}